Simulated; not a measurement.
{"formula": "La2CoAgGa", "space_group": "P2_1/m", "property": "Bader charges", "method": {"name": "r²SCAN, with Bader's analysis of the density", "program": "our DFT code", "known_error": "In our tests on over 100 crystals, our DFT code's and VASP's mean charges of an element differed by 0.01 e in the median, and by about 0.3 e at most, in perchlorates, where our DFT code's match a calculation with all the electrons."}, "notes": ["Sites are numbered by element in the order of the structure's list, and are given only where an element's atoms differ by 0.05 e or more.", "A Bader charge is not an oxidation state: in a salt it's usually smaller, and in an alloy it also counts how the atoms share the space.", "Our own script averages the atoms' charges, and gives any maximum of the density on a bond between two like atoms of a non-metal or metalloid to those atoms.", "Electrons between the atoms, as in an electride, count as an atom's unless the density has a maximum there.", "The remaining notes are on the crystal's structure and ground state.", "r²SCAN puts the magnetic metals Cr, Fe and Co too low in energy beside many of their compounds, so one that has been made can seem unstable, most of all where that element is among its competing phases.", "r²SCAN can give a metal moments that are too large, or that the real one lacks, and can choose the wrong order."], "values": {"mean_charges_e": {"La": 1.27, "Co": -0.85, "Ag": -1.11, "Ga": -0.59}, "charges_of_unlike_sites_e": {"La1": 1.32, "La2": 1.22}, "mean_basin_volumes_Å3": {"La": 25.4, "Co": 18.9, "Ag": 30.5, "Ga": 22.1}}, "structure": {"cell": {"a": 7.43, "b": 4.563, "c": 7.957, "beta": 114.93}, "sites": [["La", "2e", 0.1725, 0.25, 0.3671], ["La", "2e", 0.2723, 0.25, 0.9238], ["Co", "2e", 0.9425, 0.25, 0.9602], ["Ag", "2e", 0.6277, 0.25, 0.3402], ["Ga", "2e", 0.5963, 0.25, 0.7388]], "relaxed_in": "r²SCAN", "starting_structure": "a calculated one from the Alexandria database"}, "ground_state": {"method": "r²SCAN", "program": "our DFT code", "energy_above_hull_meV_per_atom": 89, "magnetic_order": "ferromagnetic"}, "run_times": {"this_property": ["Our DFT code, r²SCAN single point with Bader charges (10 atoms, 384 k-points, spin-polarised): 1.9 min on 16 vCPUs (AMD EPYC)."]}}